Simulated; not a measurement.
{"formula": "Zr3Ir2Si3", "space_group": "Cmcm", "property": "relaxed structure and formation energy", "method": {"name": "r²SCAN", "program": "dft", "known_error": "On alloys and other crystals with few anions or none in our tests, it missed measured formation enthalpies by 0.05 eV per atom and volumes by 1.5% on average. Its competing phases and elements may have used any of our builds. Put on one zero, their energies agreed within 0.13 meV per atom in nine of ten, but about one magnetic run in fifty ended in another state."}, "notes": ["A learned potential took the relaxation's first steps, and DFT finished it. No distortion of lower symmetry was looked for, except any that an order of spins or orbitals brings, so the crystal may be unstable against one.", "The values with spin–orbit coupling rest on a further run, with no atom moved. All the others leave it out.", "The hull is built from a list of measured and predicted phases of these elements, in the same method. Most of those were relaxed by a learned potential and then loosely by DFT, which in a few left the potential's cell as it was.", "In our tests the cohesive energies of 22 transition metals missed by 0.4 eV per atom on average, and a compound carries its elements' errors in proportion.", "The states at the Fermi level are averaged over about 0.1 eV.", "A label such as Zr1 counts that element's sites, in the structure's order.", "The formation energy is relative to ω-Zr (lower in r²SCAN than its usual form), fcc Ir and diamond Si.", "Our list of phases has no other structure of this formula, so none was compared."], "values": {"formation_energy_eV_per_atom": -1.105, "energy_above_hull_meV_per_atom": 41, "cohesive_energy_eV_per_atom": 6.77, "band_gap_eV": 0.0, "states_at_fermi_level_per_eV_per_atom": 0.59, "unenhanced_sommerfeld_coefficient_mJ_per_K2_per_mol_of_atoms": 1.39, "density_g_per_cm3": 9.26, "volume_Å3_per_atom": 16.63, "magnetic_order": "none", "formation_energy_with_spin_orbit_eV_per_atom": -1.1, "band_gap_with_spin_orbit_eV": 0.0, "states_at_fermi_level_with_spin_orbit_per_eV_per_atom": 0.58, "dimensions_of_bonding": 3, "is_polar": false, "nearest_neighbours_Å": {"Ir–Si": 2.38, "Zr–Si": 2.73}, "neighbours": {"Zr1": "5 Si (2 at 2.73, 2 at 2.86 and 1 at 3.11 Å), 4 Ir at 3.06 Å and 6 Zr (4 at 3.41 and 2 at 3.45 Å)", "Zr2": "6 Si (2 at 2.77, 2 at 2.85 and 2 at 2.89 Å), 4 Ir (2 at 2.96, 1 at 3.04 and 1 at 3.07 Å) and 5 Zr (3 at 3.41, 1 at 3.43 and 1 at 3.45 Å)", "Ir": "4 Si (2 at 2.38, 1 at 2.43 and 1 at 2.50 Å), 6 Zr at 2.96 to 3.07 Å and 2 Ir at 2.98 Å", "Si1": "2 Ir at 2.50 Å (121° apart) and 7 Zr (4 at 2.77, 2 at 2.86 and 1 at 3.11 Å)", "Si2": "3 Ir (2 at 2.38 and 1 at 2.43 Å), 1 Si at 2.41 Å and 5 Zr (1 at 2.73, 2 at 2.85 and 2 at 2.89 Å)"}, "lowest_mixture_of_other_formulas": [{"formula": "ZrIrSi", "space_group": "Pnma", "share_of_atoms": 0.75, "formation_energy_eV_per_atom": -1.2, "structure_is_from": "the Materials Project"}, {"formula": "ZrSi", "space_group": "Cmcm", "share_of_atoms": 0.25, "formation_energy_eV_per_atom": -0.98, "structure_is_from": "the Materials Project"}], "energy_above_that_mixture_meV_per_atom": 41}, "structure": {"cell": {"a": 3.948, "b": 10.372, "c": 12.998}, "sites": [["Zr", "4c", 0, 0.1406, 0.25], ["Zr", "8f", 0, 0.4289, 0.1182], ["Ir", "8f", 0, 0.2784, 0.5827], ["Si", "4c", 0, 0.8404, 0.25], ["Si", "8f", 0, 0.1033, 0.042]], "relaxed_in": "r²SCAN", "before_relaxation": {"source": "a guess, made by putting other elements into another crystal's structure, and relaxing or resizing it with learned potentials", "space_group": "Cmcm", "cell": {"a": 3.97, "b": 10.309, "c": 12.99}, "sites": [["Zr", "4c", 0, 0.1391, 0.25], ["Zr", "8f", 0, 0.4306, 0.1208], ["Ir", "8f", 0, 0.2794, 0.5837], ["Si", "4c", 0, 0.8415, 0.25], ["Si", "8f", 0, 0.1056, 0.0407]]}}, "notes_on_the_results": {"notes": ["The relaxed crystal is itself among the listed phases, one built by analogy with a form of Zr₃Co₂Si₃.", "No lower state came from starting with parallel or opposed spins."]}, "run_times": {"relaxation_and_ground_state": ["The learned potential PET-MAD, first guess at the structure, which DFT may not use (16 atoms): 15 s on 4 vCPUs (AMD EPYC).", "r²SCAN single point, 2 runs (16 atoms): 15 s (180 k-points, light settings) and 16 s (40 k-points, spin-polarised) on 4 vCPUs (AMD EPYC).", "r²SCAN single point, 9 runs: from 8 s (16 atoms, 180 k-points, spin-polarised, light settings) to 48 s (32 atoms, 90 k-points, spin-polarised, light settings) on 16 vCPUs (AMD EPYC), summing to 3.1 min.", "r²SCAN relaxation (16 atoms, 180 k-points, 6 steps): 17 s on 16 vCPUs (AMD EPYC).", "r²SCAN single point with band energies (16 atoms, 160 k-points, bands at 198 k-points): 21 s on 16 vCPUs (AMD EPYC).", "r²SCAN single point with density of states (16 atoms, 96 k-points, 768-point k-mesh for the density of states): 17 s on 16 vCPUs (AMD EPYC).", "r²SCAN+SOC single point with density of states (16 atoms, 96 k-points, 768-point k-mesh for the density of states): 40 s on 16 vCPUs (AMD EPYC).", "Together these used 79 vCPU-minutes."]}}